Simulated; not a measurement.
{"series": "Capture at the (-1/-2) level of Fe on a cation's site, in several hosts", "what_changes": "the host", "about": "These values are gathered from the members' own records, and the series may have further members that aren't given here. A pair of members is compared in the methods that have both. The methods disagree on it if two put it in opposite orders, each by more than any stated margin, and it's otherwise too close to tell if one is within that margin. Signs are counted likewise. A percentage is null where the mean size is within the margin. Agreement between methods doesn't show that they're right.", "quantities": [{"quantity": "the level above the valence band, in eV", "methods_and_checks": ["DFT, in supercells of 120 to 224 sites, with the screened hybrid HSE06, r²SCAN with 1/ε∞ of exact exchange (DD-r²SCAN), the middle-range hybrid HISS and plain r²SCAN. Each has its own band edges and its own curves, along the line between the two charges' minima. A small v is a vacancy. HSE06's levels passed their lab check, missing 55 measured ones, mostly in Si, Ge and GaN, by 0.13 eV on average (10% of the gap), while HISS's and r²SCAN's failed it. HSE06's differences within a host missed by 0.14 eV, nearly their own mean size, its only three in oxides were about 0.4 eV too shallow, and no gate oxide or silicon nitride was checked."], "members": [{"member": "Fe_Ti in rutile TiO₂", "note": "Its own record has further notes.", "HSE06": 2.59, "DD-r²SCAN": 2.77, "HISS": 2.93, "r²SCAN": 1.98}, {"member": "Fe_Ti in anatase TiO₂", "note": "It's outside the gap in r²SCAN.", "HSE06": 3.63, "DD-r²SCAN": 3.92, "HISS": 4.02, "r²SCAN": 2.72}, {"member": "Fe_La in hexagonal La₂O₃", "note": "Its own record has further notes. In Fe_La(-2), Fe has left its site.", "HSE06": 4.41, "DD-r²SCAN": 5.05, "HISS": 5.15, "r²SCAN": 3.56}, {"member": "Fe_Zr in monoclinic ZrO₂", "note": "Its own record has further notes.", "HSE06": 3.44, "DD-r²SCAN": 3.96, "HISS": 3.71, "r²SCAN": 3.05}, {"member": "Fe_Hf in Hf₀.₅Zr₀.₅O₂ in hafnia's polar orthorhombic form, with Hf and Zr in alternate (001) planes", "HSE06": 3.37, "DD-r²SCAN": 3.87, "HISS": 3.65, "r²SCAN": 2.94}, {"member": "Fe_Hf in monoclinic HfO₂", "HSE06": 3.56, "DD-r²SCAN": 4.12, "HISS": 3.84, "r²SCAN": 3.12}, {"member": "Fe_Si in β-Si₃N₄", "HSE06": 3.69, "DD-r²SCAN": 4.34, "HISS": 3.92, "r²SCAN": 3.34}, {"member": "Fe_Si in orthorhombic Si₂N₂O", "HSE06": 4.65, "DD-r²SCAN": 5.64, "HISS": 4.93, "r²SCAN": 4.27}, {"member": "Fe_Hf in hafnon, HfSiO₄", "HSE06": 4.03, "DD-r²SCAN": 4.83, "HISS": 4.3, "r²SCAN": 3.61}, {"member": "Fe_Si in α-quartz SiO₂", "note": "Its own record has further notes.", "HSE06": 7.04, "DD-r²SCAN": 8.95, "HISS": 7.51, "r²SCAN": 6.46}, {"member": "Fe_Al in α-Al₂O₃", "HSE06": 7.53, "DD-r²SCAN": 8.92, "HISS": 8.2, "r²SCAN": 6.56}], "agreement": {"margin": 0.03, "all methods": {"on_each_member's_sign": {"agree": 11, "disagree": 0}, "on_each_pair's_order": {"agree": 48, "disagree": 6}}, "DD-r²SCAN against HSE06": {"on_each_member's_sign": {"agree": 11, "disagree": 0}, "on_each_pair's_order": {"agree": 52, "disagree": 2}, "mean_difference": 0.766, "mean_absolute_difference_as_percent_of_the_mean_size": 17.6, "mean_absolute_difference_in_changes_between_members_as_percent_of_their_mean_size": 33.6}, "HISS against HSE06": {"on_each_member's_sign": {"agree": 11, "disagree": 0}, "on_each_pair's_order": {"agree": 53, "disagree": 2}, "mean_difference": 0.384, "mean_absolute_difference_as_percent_of_the_mean_size": 8.8, "mean_absolute_difference_in_changes_between_members_as_percent_of_their_mean_size": 11.2}, "r²SCAN against HSE06": {"on_each_member's_sign": {"agree": 11, "disagree": 0}, "on_each_pair's_order": {"agree": 51, "disagree": 4}, "mean_difference": -0.575, "mean_absolute_difference_as_percent_of_the_mean_size": 13.2, "mean_absolute_difference_in_changes_between_members_as_percent_of_their_mean_size": 15.8}}}, {"quantity": "the mean of the two charges' relaxation energies, in eV", "methods_and_checks": ["DFT, in supercells of 120 to 224 sites, with the screened hybrid HSE06, r²SCAN with 1/ε∞ of exact exchange (DD-r²SCAN), the middle-range hybrid HISS and plain r²SCAN. Each has its own band edges and its own curves, along the line between the two charges' minima. A small v is a vacancy. These missed their lab check: 20 in HSE06, mostly in GaN, were too large by 0.17 eV on average (53% of their mean), as an offset and not a factor, though changes within a host were good to 28%."], "members": [{"member": "Fe_Ti in rutile TiO₂", "note": "Its own record has further notes. DD-r²SCAN's and r²SCAN's rest on an extended curve.", "HSE06": 0.85, "DD-r²SCAN": 0.79, "HISS": 0.96, "r²SCAN": 0.55}, {"member": "Fe_Ti in anatase TiO₂", "note": "HSE06's and DD-r²SCAN's rest on an extended curve.", "HSE06": 0.66, "HISS": 0.86, "r²SCAN": 0.29}, {"member": "Fe_La in hexagonal La₂O₃", "note": "Its own record has further notes. In Fe_La(-2), Fe has left its site. HSE06's, DD-r²SCAN's and r²SCAN's rest on an extended curve.", "DD-r²SCAN": 1.67, "HISS": 1.64, "r²SCAN": 1.42}, {"member": "Fe_Zr in monoclinic ZrO₂", "note": "Its own record has further notes.", "HSE06": 0.94, "HISS": 1.04, "r²SCAN": 0.78}, {"member": "Fe_Hf in Hf₀.₅Zr₀.₅O₂ in hafnia's polar orthorhombic form, with Hf and Zr in alternate (001) planes", "HSE06": 0.98, "DD-r²SCAN": 1.01, "HISS": 1.09}, {"member": "Fe_Hf in monoclinic HfO₂", "HSE06": 0.94, "HISS": 1.04, "r²SCAN": 0.82}, {"member": "Fe_Si in β-Si₃N₄", "HSE06": 0.6, "HISS": 0.67, "r²SCAN": 0.55}, {"member": "Fe_Si in orthorhombic Si₂N₂O", "r²SCAN": 0.72}, {"member": "Fe_Hf in hafnon, HfSiO₄", "HSE06": 0.91, "r²SCAN": 0.81}, {"member": "Fe_Si in α-quartz SiO₂", "note": "Its own record has further notes.", "HSE06": 1.19, "DD-r²SCAN": 1.29, "HISS": 1.26, "r²SCAN": 1.08}, {"member": "Fe_Al in α-Al₂O₃", "HSE06": 1.16, "DD-r²SCAN": 1.23, "r²SCAN": 1.12}]}, {"quantity": "the classical barrier to capturing an electron, in eV, where the level is in the gap and the curves give one under 2.5", "methods_and_checks": ["DFT, in supercells of 120 to 224 sites, with the screened hybrid HSE06, r²SCAN with 1/ε∞ of exact exchange (DD-r²SCAN), the middle-range hybrid HISS and plain r²SCAN. Each has its own band edges and its own curves, along the line between the two charges' minima. A small v is a vacancy. These missed their lab check: half of 16 in HSE06 were 0.12 to 2.3 eV where the measured activation energy is under 0.09, so a high one doesn't show that the real capture is slow."], "members": [{"member": "Fe_Ti in rutile TiO₂", "note": "Its own record has further notes. HSE06's, DD-r²SCAN's, HISS's and r²SCAN's rest on an extended curve.", "HSE06": 0.0, "DD-r²SCAN": 0.0, "HISS": 0.02, "r²SCAN": 0.03}, {"member": "Fe_Ti in anatase TiO₂", "note": "DD-r²SCAN's rests on an extended curve.", "HISS": 0.05}, {"member": "Fe_La in hexagonal La₂O₃", "note": "Its own record has further notes. In Fe_La(-2), Fe has left its site. HSE06's, DD-r²SCAN's, HISS's and r²SCAN's rest on an extended curve."}, {"member": "Fe_Zr in monoclinic ZrO₂", "note": "Its own record has further notes. HSE06's, DD-r²SCAN's, HISS's and r²SCAN's rest on an extended curve.", "r²SCAN": 0.04}, {"member": "Fe_Hf in Hf₀.₅Zr₀.₅O₂ in hafnia's polar orthorhombic form, with Hf and Zr in alternate (001) planes", "note": "HSE06's and DD-r²SCAN's rest on an extended curve."}, {"member": "Fe_Hf in monoclinic HfO₂", "note": "HSE06's, DD-r²SCAN's and HISS's rest on an extended curve."}, {"member": "Fe_Si in β-Si₃N₄"}, {"member": "Fe_Si in orthorhombic Si₂N₂O"}, {"member": "Fe_Hf in hafnon, HfSiO₄"}, {"member": "Fe_Si in α-quartz SiO₂", "note": "Its own record has further notes.", "HSE06": 0.03, "DD-r²SCAN": 0.03, "HISS": 0.01}, {"member": "Fe_Al in α-Al₂O₃", "HSE06": 0.07, "DD-r²SCAN": 0.0, "HISS": 0.0, "r²SCAN": 0.06}]}, {"quantity": "the classical barrier to capturing a hole, in eV, where the level is in the gap and the curves give one under 2.5", "methods_and_checks": ["DFT, in supercells of 120 to 224 sites, with the screened hybrid HSE06, r²SCAN with 1/ε∞ of exact exchange (DD-r²SCAN), the middle-range hybrid HISS and plain r²SCAN. Each has its own band edges and its own curves, along the line between the two charges' minima. A small v is a vacancy. These missed their lab check: half of 16 in HSE06 were 0.12 to 2.3 eV where the measured activation energy is under 0.09, so a high one doesn't show that the real capture is slow."], "members": [{"member": "Fe_Ti in rutile TiO₂", "note": "Its own record has further notes."}, {"member": "Fe_Ti in anatase TiO₂", "note": "HSE06's is over 2.5."}, {"member": "Fe_La in hexagonal La₂O₃", "note": "Its own record has further notes. In Fe_La(-2), Fe has left its site. HSE06's is not found, as too few points count. r²SCAN's rests on an extended curve."}, {"member": "Fe_Zr in monoclinic ZrO₂", "note": "Its own record has further notes."}, {"member": "Fe_Hf in Hf₀.₅Zr₀.₅O₂ in hafnia's polar orthorhombic form, with Hf and Zr in alternate (001) planes"}, {"member": "Fe_Hf in monoclinic HfO₂"}, {"member": "Fe_Si in β-Si₃N₄", "note": "HSE06's is over 2.5."}, {"member": "Fe_Si in orthorhombic Si₂N₂O", "note": "HSE06's is over 2.5."}, {"member": "Fe_Hf in hafnon, HfSiO₄", "note": "HSE06's is over 2.5."}, {"member": "Fe_Si in α-quartz SiO₂", "note": "Its own record has further notes. HSE06's is over 2.5."}, {"member": "Fe_Al in α-Al₂O₃", "note": "HSE06's is over 2.5."}]}]}